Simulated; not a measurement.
{"formula": "La2AuAlTe5", "space_group": "Cmc2_1", "property": "band gap", "method": {"name": "HSE06, without phonons or spin–orbit coupling, but for the values that name the coupling", "program": "dft", "known_error": "In our tests on 27 semiconductors to which it gave under 1 eV, HSE06 missed the measured gap by 0.2 eV on average."}, "notes": ["HSE06's band edges were sought on its k-mesh, at points where the ground state's bands lie at or near their edges, and where its own levels pointed to a narrower gap. So a place that symmetry doesn't fix is usually taken from those bands, and is only rough.", "The change that spin–orbit coupling makes to the gap is from HSE06 made self-consistent with it.", "In our tests on 16 gaps under 4 eV, HSE06 with the coupling was 0.2 eV narrower than measured on average, and it can be 1 eV narrower in an ionic crystal.", "Coordinates of k are in the reciprocal axes of the conventional cell."], "values": {"band_gap_eV": 0.89, "gap_type": "indirect, but nearly direct", "valence_top_at": "near k = (0.07, 0, 0)", "conduction_bottom_at": "Γ", "least_direct_gap_eV": 0.9, "least_direct_gap_at": "Γ", "band_gap_with_spin_orbit_eV": 0.72, "gap_type_with_spin_orbit": "direct, or nearly so", "least_direct_gap_with_spin_orbit_eV": 0.72}, "structure": {"cell": {"a": 4.456, "b": 19.404, "c": 12.723}, "sites": [["La", "4a", 0, 0.1165, 0], ["La", "4a", 0, 0.1221, 0.3806], ["Au", "4a", 0, 0.2587, 0.5611], ["Al", "4a", 0, 0.4108, 0.2121], ["Te", "4a", 0, 0.0397, 0.6193], ["Te", "4a", 0, 0.3031, 0.341], ["Te", "4a", 0, 0.3165, 0.0425], ["Te", "4a", 0, 0.3671, 0.689], ["Te", "4a", 0, 0.492, 0.3893]], "relaxed_in": "r²SCAN+rVV10", "starting_structure": "a calculated one from the Alexandria database"}, "ground_state": {"method": "r²SCAN+rVV10", "program": "dft", "energy_above_hull_meV_per_atom": 59, "band_gap_eV": 0.66, "band_gap_with_spin_orbit_eV": 0.52, "magnetic_order": "none"}, "notes_on_the_results": {"notes": ["At their nearest, the two edges' k-points lie 0.09 Å⁻¹ apart.", "The coupling changes the ground state's gap by at most a third, and on average narrows its direct gaps by under a third of the least one, so the bands are taken not to be inverted by it."]}, "run_times": {"this_property": ["HSE06 single point with band energies, 2 runs (18 atoms): 34 s (20 k-points, bands at 5 k-points) and 37 s (24 k-points, bands at 4 k-points) on 32 vCPUs (AMD EPYC).", "HSE06 single point with band energies (18 atoms, 10 k-points, bands at 5 k-points): 40 s on 16 vCPUs (Intel Xeon).", "HSE06+SOC single point with band energies (18 atoms, 20 k-points, bands at 2 k-points): 8.7 min on 32 vCPUs (Intel Xeon).", "Together these used 5.4 vCPU-hours."]}}